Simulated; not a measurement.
{"formula": "C13H18O2", "space_group": "P-1", "property": "electric field gradients and quadrupole couplings", "method": {"name": "r²SCAN+rVV10", "program": "dft", "known_error": "In our tests on 74 crystals, 83 quadrupole couplings of various elements lay typically 10% from the measured ones, and within 25% four times in five, though small ones can be far off."}, "notes": ["The gradients are for atoms at rest. Vzz is the tensor's principal value of largest size. A coupling is the size of eQVzz/h, for the isotope's tabulated quadrupole moment Q (Stone, IAEA, INDC(NDS)-0833, 2021). A site's number counts its element's sites in the structure's order.", "Our tests had no ²H. Where water or a CH₃, NH₃ or NH₄ group turns, a measured coupling is an average, and can be far smaller.", "The remaining notes are on the crystal's structure and ground state.", "In a crystal of molecules, the gap in r²SCAN+rVV10 was typically 35 to 45% narrower than by G₀W₀ in our tests."], "caution": "Some of these results are doubtful; see the notes after them.", "values": {"sites": {"C1": {"Vzz_1e21_V_per_m2": 0.56, "asymmetry": 0.4}, "C2": {"Vzz_1e21_V_per_m2": -0.76, "asymmetry": 0.55}, "C3": {"Vzz_1e21_V_per_m2": -3.79, "asymmetry": 0.96}, "C4": {"Vzz_1e21_V_per_m2": -0.56, "asymmetry": 0.4}, "C5": {"Vzz_1e21_V_per_m2": 5.0, "asymmetry": 0.15}, "C6": {"Vzz_1e21_V_per_m2": 3.02, "asymmetry": 0.72}, "C7": {"Vzz_1e21_V_per_m2": 0.55, "asymmetry": 0.84}, "C8": {"Vzz_1e21_V_per_m2": 0.95, "asymmetry": 0.49}, "C9": {"Vzz_1e21_V_per_m2": -0.45, "asymmetry": 0.34}, "C10": {"Vzz_1e21_V_per_m2": 0.36, "asymmetry": 0.85}, "C11": {"Vzz_1e21_V_per_m2": 1.83, "asymmetry": 0.65}, "C12": {"Vzz_1e21_V_per_m2": -0.68, "asymmetry": 0.53}, "C13": {"Vzz_1e21_V_per_m2": 0.87, "asymmetry": 0.99}, "H1": {"Vzz_1e21_V_per_m2": 2.69, "asymmetry": 0.01, "isotope": "2H", "quadrupole_coupling_size_MHz": 0.186, "highest_NQR_line_MHz": 0.14}, "H2": {"Vzz_1e21_V_per_m2": 2.77, "asymmetry": 0.02, "isotope": "2H", "quadrupole_coupling_size_MHz": 0.192, "highest_NQR_line_MHz": 0.145}, "H3": {"Vzz_1e21_V_per_m2": 2.63, "asymmetry": 0.02, "isotope": "2H", "quadrupole_coupling_size_MHz": 0.182, "highest_NQR_line_MHz": 0.137}, "H4": {"Vzz_1e21_V_per_m2": 2.57, "asymmetry": 0.01, "isotope": "2H", "quadrupole_coupling_size_MHz": 0.178, "highest_NQR_line_MHz": 0.134}, "H5": {"Vzz_1e21_V_per_m2": 2.72, "asymmetry": 0.02, "isotope": "2H", "quadrupole_coupling_size_MHz": 0.188, "highest_NQR_line_MHz": 0.142}, "H6": {"Vzz_1e21_V_per_m2": 2.8, "asymmetry": 0.02, "isotope": "2H", "quadrupole_coupling_size_MHz": 0.193, "highest_NQR_line_MHz": 0.146}, "H7": {"Vzz_1e21_V_per_m2": 2.75, "asymmetry": 0.05, "isotope": "2H", "quadrupole_coupling_size_MHz": 0.19, "highest_NQR_line_MHz": 0.145}, "H8": {"Vzz_1e21_V_per_m2": 2.76, "asymmetry": 0.02, "isotope": "2H", "quadrupole_coupling_size_MHz": 0.191, "highest_NQR_line_MHz": 0.144}, "H9": {"Vzz_1e21_V_per_m2": 2.93, "asymmetry": 0.06, "isotope": "2H", "quadrupole_coupling_size_MHz": 0.203, "highest_NQR_line_MHz": 0.155}, "H10": {"Vzz_1e21_V_per_m2": 2.77, "asymmetry": 0.02, "isotope": "2H", "quadrupole_coupling_size_MHz": 0.192, "highest_NQR_line_MHz": 0.145}, "H11": {"Vzz_1e21_V_per_m2": 2.68, "asymmetry": 0.03, "isotope": "2H", "quadrupole_coupling_size_MHz": 0.185, "highest_NQR_line_MHz": 0.14}, "H12": {"Vzz_1e21_V_per_m2": 2.72, "asymmetry": 0.03, "isotope": "2H", "quadrupole_coupling_size_MHz": 0.188, "highest_NQR_line_MHz": 0.143}, "H13": {"Vzz_1e21_V_per_m2": 2.69, "asymmetry": 0.02, "isotope": "2H", "quadrupole_coupling_size_MHz": 0.186, "highest_NQR_line_MHz": 0.14}, "H14": {"Vzz_1e21_V_per_m2": 2.72, "asymmetry": 0.02, "isotope": "2H", "quadrupole_coupling_size_MHz": 0.188, "highest_NQR_line_MHz": 0.142}, "H15": {"Vzz_1e21_V_per_m2": 2.69, "asymmetry": 0.02, "isotope": "2H", "quadrupole_coupling_size_MHz": 0.186, "highest_NQR_line_MHz": 0.14}, "H16": {"Vzz_1e21_V_per_m2": 2.95, "asymmetry": 0.06, "isotope": "2H", "quadrupole_coupling_size_MHz": 0.204, "highest_NQR_line_MHz": 0.156}, "H17": {"Vzz_1e21_V_per_m2": 2.66, "asymmetry": 0.01, "isotope": "2H", "quadrupole_coupling_size_MHz": 0.184, "highest_NQR_line_MHz": 0.138}, "H18": {"Vzz_1e21_V_per_m2": 2.74, "asymmetry": 0.02, "isotope": "2H", "quadrupole_coupling_size_MHz": 0.189, "highest_NQR_line_MHz": 0.143}, "O1": {"Vzz_1e21_V_per_m2": 15.3, "asymmetry": 0.43, "Vzz_axis": "at 29° to its shortest bond (to C)", "isotope": "17O", "quadrupole_coupling_size_MHz": 9.49, "highest_NQR_line_MHz": 2.75}, "O2": {"Vzz_1e21_V_per_m2": -14.5, "asymmetry": 0.06, "Vzz_axis": "at 89° to its shortest bond (to C)", "isotope": "17O", "quadrupole_coupling_size_MHz": 8.99, "highest_NQR_line_MHz": 2.7}}}, "structure": {"cell": {"a": 6.549, "b": 7.253, "c": 10.939, "alpha": 94.86, "beta": 93.07, "gamma": 92.01}, "sites": [["C", "2i", 0.0229, 0.3095, 0.1449], ["C", "2i", 0.0256, 0.0028, 0.2055], ["C", "2i", 0.032, 0.2284, 0.4699], ["C", "2i", 0.061, 0.5161, 0.174], ["C", "2i", 0.0998, 0.1999, 0.2502], ["C", "2i", 0.1836, 0.9707, 0.8549], ["C", "2i", 0.1955, 0.77, 0.8843], ["C", "2i", 0.2526, 0.194, 0.5034], ["C", "2i", 0.2909, 0.5553, 0.2011], ["C", "2i", 0.3248, 0.2378, 0.2852], ["C", "2i", 0.3318, 0.1018, 0.8744], ["C", "2i", 0.3739, 0.447, 0.3057], ["C", "2i", 0.3857, 0.1369, 0.3974], ["H", "2i", 0.0217, 0.4359, 0.7457], ["H", "2i", 0.0051, 0.5916, 0.0973], ["H", "2i", 0.0242, 0.9078, 0.2777], ["H", "2i", 0.1156, 0.264, 0.0679], ["H", "2i", 0.129, 0.9494, 0.1362], ["H", "2i", 0.2511, 0.7553, 0.9788], ["H", "2i", 0.2542, 0.0942, 0.5727], ["H", "2i", 0.3005, 0.6976, 0.8241], ["H", "2i", 0.3103, 0.2404, 0.8468], ["H", "2i", 0.3233, 0.7031, 0.2252], ["H", "2i", 0.3104, 0.5041, 0.3907], ["H", "2i", 0.311, 0.3254, 0.5517], ["H", "2i", 0.3711, 0.5172, 0.1174], ["H", "2i", 0.367, -0.0127, 0.3746], ["H", "2i", 0.4068, 0.1807, 0.2067], ["H", "2i", 0.4796, 0.0753, 0.9175], ["H", "2i", 0.4532, 0.8319, 0.5744], ["H", "2i", 0.4595, 0.5321, 0.6816], ["O", "2i", 0.026, 0.7436, 0.646], ["O", "2i", 0.0957, 0.7572, 0.4535]], "relaxed_in": "r²SCAN+rVV10", "starting_structure": "a measured one from the Crystallography Open Database"}, "ground_state": {"method": "r²SCAN+rVV10", "program": "dft", "energy_above_hull_meV_per_atom": 122, "magnetic_order": "none"}, "notes_on_the_results": {"notes": ["By Löwdin's projections, O1's p orbital along the axis of Vzz holds 1.28 electrons, and the two across it 1.71 each on average; O2's p orbital along the axis of Vzz holds 1.81 electrons, and the two across it 1.48 each on average. These counts move charge from anions to cations, so they compare only between sites with like neighbours, and to about 0.03 electron. In our tests such counts followed large changes of a gradient, but not always those of about 10%.", "Where the asymmetry is near 1, Vzz's sign and axis say little.", "The remaining notes are on the crystal's structure and ground state.", "Its volume ends 7% smaller than in the measured structure from which it began. The calculation leaves out thermal and zero-point expansion."]}, "run_times": {"this_property": ["r²SCAN+rVV10 single point with electric field gradients (66 atoms, 80 k-points): 23 s on 16 vCPUs (AMD EPYC).", "r²SCAN+rVV10 single point (66 atoms, 80 k-points): 36 s on 16 vCPUs (AMD EPYC).", "Together these used 16 vCPU-minutes."]}}